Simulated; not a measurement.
{"formula": "BaNb7O9", "space_group": "P4/mmm", "property": "dilute substitutional solute", "of": {"solute": "Cu"}, "method": {"name": "r²SCAN supercell, relaxed in a fixed cell and corrected for its strain", "program": "dft", "known_error": "In pure non-magnetic metals, plain r²SCAN missed 22 measured heats of solution by 0.13 eV on average and up to 0.5, 32 changes of volume by 0.6 Å³ and up to 3.8, with transition metals' the worst, and 18 bindings with a vacancy by 0.07 eV and up to 0.2, and all three heats at saturation were 0.3 to 0.7 eV too high; no compound was checked."}, "notes": ["One atom of Cu took the place of one of Nb or Ba or O in a supercell of 85 atoms that repeats every 9.4 Å, and the atoms were relaxed in the fixed cell. Each of eight unlike sites was calculated.", "An element's sites are numbered in the order in which the structure lists them."], "structure": {"cell": {"a": 4.201, "c": 12.443}, "sites": [["Ba", "1a", 0, 0, 0], ["Nb", "1d", 0.5, 0.5, 0.5], ["Nb", "2h", 0.5, 0.5, 0.1684], ["Nb", "4i", 0, 0.5, 0.3285], ["O", "1c", 0.5, 0.5, 0], ["O", "2e", 0, 0.5, 0.5], ["O", "2g", 0, 0, 0.3345], ["O", "4i", 0, 0.5, 0.1608]], "relaxed_in": "r²SCAN", "starting_structure": "a measured one from the Crystallography Open Database"}, "values": {"replaces": "Nb", "site": ["Nb", "1d", 0.5, 0.5, 0.5], "heat_of_solution_from_its_element_eV": 2.21, "chemical_potential_of_the_replaced_atom_for_that_heat_from_its_element_eV": -0.13, "heat_of_solution_at_saturation_eV": 2.21, "change_of_volume_Å3_per_solute_atom": -2.6}, "ground_state": {"method": "r²SCAN", "program": "dft", "energy_above_hull_meV_per_atom": 0, "magnetic_order": "none"}, "notes_on_the_results": {"notes": ["Its heat of solution on Nb1 is 2.21 eV, counted from fcc Cu (space group Fm-3m). That is for the growth of the host that favours the solute most, with a chemical potential, counted from the element at 0 K, of −0.13 eV for Nb, in equilibrium with solid NbO from the Materials Project and solid Ba₃Nb₁₆O₂₃ from the Materials Project. The heat would be 2.68 eV on Nb3, 2.96 eV on Nb2, 3.32 eV on Ba, 3.42 eV on O2, 3.52 eV on O3, 3.59 eV on O1 and 4.12 eV on O4, in the growth that favours each. So those differences needn't be site preferences. The Cu prefers the site of Nb1 to that of Ba by 1.11 eV where the host is grown poorest in Nb or Ba, and the site of Nb1 to that of O2 by 1.08 eV where it is poorest in O. None of the compounds of Cu that were calculated would form first in that growth, so the heat at saturation is the same. The higher the heat at saturation, the less dissolves.", "With the Cu on Nb1, relaxing moves the nearest atoms: 4 O by 0.08 Å outwards. The Cu stays on the site, and as nearest neighbours has 4 O at 2.18 Å. By the cell's stress and the host's bulk modulus, each atom of Cu would shrink the crystal by 2.6 Å³, or 20% of a mean atom's volume. The Cu has next to no moment.", "On Nb3 the Cu would change the volume by −3.3 Å³, and has 4 O at 2.04 to 2.20 Å. On Nb2 it would change the volume by +1.3 Å³, and has 5 O at 2.25 to 2.45 Å. On Ba it would change the volume by −1.5 Å³, ends 1.23 Å off the site, and has 4 O at 2.12 to 2.24 Å. On O2 it would change the volume by +6.9 Å³, ends 1.27 Å off the site, and has 4 O at 2.25 to 2.28 Å and 4 Nb at 2.58 Å.", "No site between the atoms was calculated. Each cell was relaxed again after the Cu had been pushed 0.3 Å off its place, so that no symmetry could hold it. That lowered the cell's energy by 0.63 eV for the lone Cu on Ba, 1.61 eV for the lone Cu on O2 and 0.13 eV for the lone Cu on O1, and the results above are for those forms. A lower form may still have been missed. Zero-point motion and the entropy of vibrations are left out."]}, "run_times": {"this_property": ["Choice of a supercell: 2 s on 16 vCPUs (AMD EPYC).", "r²SCAN single point, 25 runs: from 41 s (17 atoms, 720 k-points) to 7.6 min (85 atoms, 144 k-points) on 16 vCPUs (AMD EPYC), summing to 83 min.", "r²SCAN relaxation in a fixed cell, 27 runs (85 atoms, 18 k-points): from 54 s (5 steps) to 3.3 min (10 steps) on 16 vCPUs (AMD EPYC), summing to 42 min.", "Together these used 33 vCPU-hours.", "Its runs, timed or not, include those on the perfect crystal, but not any shared ones behind its elements' energies and its competing phases."]}}